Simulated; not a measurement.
{"formula": "Sr2PtCu", "space_group": "P2_1/m", "property": "optical response and colour of a metal", "method": {"name": "r²SCAN", "program": "dft", "known_error": "In our tests on 21 metals, its reflectance near 633 nm missed the measured one by 4 percentage points in the median, but by 19 to 28 in copper, TiN and AuAl₂, and in an earlier test by 38 in VN."}, "notes": ["The spectrum is that of independent particles, without local fields or spin–orbit coupling. The free electrons' damping isn't calculated, but taken as 0.1 eV. The transitions between bands are smeared by 0.1 eV, and their lifetimes, which would smooth peaks and dips, are left out.", "A reflectance is a flat surface's at normal incidence, and the colour is that of its mirror reflection in daylight. They and ε are means over polarisations. The film is free-standing and has that mean ε, and the sunlight is AM1.5G. The sphere is far smaller than the wavelength, and a value for a range is a mean over photon energy.", "r²SCAN puts the filled d bands of Cu too high, so any transitions from them begin too low, in a true metal by some tenths of an eV.", "The lowest plasmon is taken as the first energy at which ε₁ rises through zero with an ε₂ under 2, or under 5 if that zero is sharp. The strongest peak of energy loss can lie far higher."], "values": {"unscreened_plasma_energy_of_free_electrons_eV": 3.49, "least_unscreened_plasma_energy_over_polarisations_eV": 2.56, "polarisation_of_plasmon_and_onset": "in the direction in which the crystal conducts best", "lowest_plasmon_eV": 6.58, "interband_onset_eV": null, "reflectance_percent": {"450 nm": 41, "550 nm": 46, "633 nm": 50, "650 nm": 49}, "permittivity_at_633_nm": {"ε1": -1.6, "ε2": 14}, "interband_ε2": {"0.5 eV": 28, "0.75 eV": 16, "1 eV": 16, "1.25 eV": 15, "1.5 eV": 14, "2 eV": 13, "3 eV": 7.3, "5 eV": 3.7}, "plasmonic_quality_−ε1/ε2_at_633_nm": 0.12, "colour_CIELAB": {"L*": 74, "a*": 2, "b*": 6, "C*": 7}, "sunlight_absorbed_by_an_opaque_piece_percent": 51, "daylight_through_a_10_nm_film_percent": 39, "width_of_hyperbolic_range_eV": 0.0, "absorption_of_a_small_sphere_in_water_um2_per_um3": {"400 to 700 nm": 23, "700 to 1350 nm": 9.3}, "mean_interband_ε2_from_800_to_2500_nm": 16}, "structure": {"cell": {"a": 6.067, "b": 4.401, "c": 8.629, "beta": 109.81}, "sites": [["Sr", "2e", 0.2009, 0.25, 0.4252], ["Sr", "2e", 0.7188, 0.25, 0.934], ["Pt", "2e", 0.1619, 0.25, 0.7799], ["Cu", "2e", 0.6603, 0.25, 0.2795]], "relaxed_in": "r²SCAN", "starting_structure": "a calculated one from the Open Quantum Materials Database"}, "ground_state": {"method": "r²SCAN", "program": "dft", "energy_above_hull_meV_per_atom": 2, "magnetic_order": "none"}, "notes_on_the_results": {"notes": ["The free electrons' plasma energy is 3.49 eV (4.4 along b, 3.2 at 35° from c and 2.6 at 16° from a). The plasmon is given for light polarised in the direction in which the crystal conducts best. With the transitions between bands, the lowest plasmon lies at 6.58 eV, where that polarisation's ε₁ rises through zero and ε₂, with the free electrons' part, is 1.3.", "For light polarised in the direction in which the crystal conducts best, the ε₂ of the transitions between bands is already over 1 at 0.3 eV, the lowest energy that is looked at, so no onset is given. A clear window, in which it stays under 1 just above the plasmon, is looked for only where the plasmon lies under 5 eV.", "At 633 nm, by axis, ε is −6.9 + 18i along b, 0.53 + 12i at 44° from a and 1.5 + 13i at 24° from c. Depending on the polarisation, the reflectance runs from 43 to 61%, a contrast of 18 points.", "The absorption of a small sphere of it in water has no strong, clear peak between 0.5 and 5 eV, but rises to 133 μm² per μm³ by 5 eV. The sphere's plasmon needs ε₁ near −3.5 and a small ε₂.", "From 2.25 eV to 3.95 eV, ε₁ is negative for one polarisation and positive for another, and that is the widest of several such stretches. But to count as hyperbolic it has to be larger in size than ε₂ in both, and no such range is 0.05 eV wide. Within that stretch it comes nearest at 3.36 eV, where ε is −3.2 + 5.8i along b and 3.5 + 6.4i at 44° from c."]}, "run_times": {"this_property": ["r²SCAN single point with independent-particle optics (8 atoms, 270 k-points, 90 empty bands): 39 min on 4 vCPUs (AMD EPYC)."]}}